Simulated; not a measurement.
{"formula": "ZrSnS3", "space_group": "P2_1/m", "property": "band gap under pressure", "method": {"name": "r²SCAN+rVV10, from cells of slightly less and more volume with the shape and atoms relaxed, at 0 K", "program": "dft", "known_error": "In our tests of r²SCAN on nine mostly stiff crystals without moments, the gap's dE/d ln V was on average 1.0 eV from the measured one and its dE/dP 7 meV per GPa, though a soft crystal's error per GPa can be many times that."}, "notes": ["Its molecules, chains or layers are only weakly bound to one another, so the modulus, and any slope per GPa, is rough.", "The slopes leave out spin–orbit coupling, which can change them."], "caution": "The crystal's structure or ground state is in some doubt; see the notes after the results.", "values": {"gap_slope_with_pressure_meV_per_GPa": -130, "gap_slope_with_log_volume_eV": 3.83, "least_direct_gap_slope_with_log_volume_eV": 2.95, "hydrostatic_bulk_modulus_GPa": 29.5}, "structure": {"cell": {"a": 7.215, "b": 3.723, "c": 8.948, "beta": 92.67}, "sites": [["Zr", "2e", 0.0651, 0.25, 0.1909], ["Sn", "2e", 0.4548, 0.25, 0.8016], ["S", "2e", 0.0917, 0.25, 0.6732], ["S", "2e", 0.3743, 0.25, 0.3418], ["S", "2e", 0.7973, 0.25, 0.9804]], "relaxed_in": "r²SCAN+rVV10", "starting_structure": "a calculated one from the Alexandria database"}, "ground_state": {"method": "r²SCAN+rVV10", "program": "dft", "energy_above_hull_meV_per_atom": 80, "band_gap_eV": 0.28, "band_gap_with_spin_orbit_eV": 0.28, "magnetic_order": "none"}, "notes_on_the_results": {"notes": ["With 1% less and more volume (steps of 0.01 in ln V), and the shape and atoms relaxed, the pressure changes by +0.31 and −0.28 GPa, which is a bulk modulus of 29.5 GPa. Each 1% of volume changes a by 0.19%, b by 0.12% and c by 0.69%, and the angles too.", "The r²SCAN+rVV10 gap changes by −39 meV when squeezed and by +38 meV when stretched, so dE/d ln V is 3.83 eV and dE/dP is −129.9 meV per GPa.", "The least direct gap changes by −30 meV when squeezed and by +28 meV when stretched, so its dE/d ln V is 2.95 eV and its dE/dP is −99.9 meV per GPa.", "The remaining notes are on the crystal's structure and ground state.", "The crystal lies 80 meV per atom above another structure of this formula, a measured one (COD 2001131) in space group Pnma.", "In r²SCAN+rVV10, a gap as narrow as this crystal's is often half the real one, or less."]}, "run_times": {"this_property": ["r²SCAN+rVV10 relaxation in a fixed cell, 7 runs (10 atoms, 150 k-points): from 6 s (2 steps) to 15 s (7 steps) on 16 vCPUs, summing to 66 s.", "r²SCAN+rVV10 single point with band energies, 3 runs (10 atoms): from 5 s (108 k-points, bands at 166 k-points) to 9 s (108 k-points, bands at 163 k-points) on 16 vCPUs, summing to 21 s.", "Together these used 23 vCPU-minutes."]}}